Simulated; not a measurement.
{"formula": "Ga4TiO8", "space_group": "C2/m", "property": "point defect", "of": {"defect": "Ti on Ga's site", "site": ["Ga", "4i", 0.2402, 0, 0.6362]}, "method": {"name": "r²SCAN supercell at one k-point, searched from several starting structures in PBEsol, relaxed in VASP, given its energies by single points in our DFT code, corrected for its size, and set against HSE06's band edges", "program": "VASP 6.6.1 for the supercells' structures, with our DFT code for their energies, our DFT code for the band edges and the permittivity, and pydefect 0.10.1 for the correction", "known_error": "This sort of defect wasn't checked systematically, but donors' levels deeper than 0.1 eV were 0.4 eV from measured ones on average, and anion vacancies' 0.6 eV; formation energies were 0.5 eV off for Schottky and Frenkel pairs, nearly all in halides, and a like calculation of neutral oxygen vacancies was 0.8 eV off. All those tests but the oxygen vacancies' had VASP's energies for the supercells, and not our DFT code's. The cells weren't relaxed again in our DFT code, which would usually change the energies only slightly. A capture's relaxation and emission peak are more sensitive to that."}, "notes": ["Charges from +1 to −1 were calculated, in a supercell of 65 atoms whose images lie 9.5 Å apart. There, at one mean-value k-point, away from Γ, VASP relaxed eleven defect structures with PBEsol, and then, with r²SCAN, the best at each charge that the defect held. A relaxation stops, often at its first step in the second functional, once it is predicted to gain under 4 meV more in the first or 8 meV in the second, and that gain is counted. One that runs out of steps may have up to 50 meV left. The size correction (after Kumagai and Oba) uses a static permittivity of 10 to 79 by axis. Of two sites it is on the one that is lowest at a charge of +1, by 0.28 eV in PBEsol. Its other charges were started only there, and on another site its levels may differ.", "Only the nearest neighbours are listed, so longer bonds may be left out. In such a compound of Ti, HSE06's gap may be too wide as well as too narrow, and the levels' depths err with it. The edges' error also passes into the formation energies of charged states, and of those with a shallow or localised carrier.", "The remaining notes are on the crystal's structure and ground state.", "The gap in r²SCAN is typically 20 to 30% too narrow, by our tests."], "caution": "Some of these results are doubtful; see the notes after them.", "values": {"host_band_gap_eV": 4.26, "stable_charges": [1, 0], "further_charges_may_be_stable": true, "transition_levels": [{"charges": "+1/0", "above_valence_band_eV": 3.55, "below_conduction_band_eV": 0.71, "kind": "electron localised at the defect"}], "formation_energy_with_fermi_level_at_valence_band_top_eV": {"+1": -3.39, "0": 0.16}, "formation_energy_with_fermi_level_in_mid_gap_eV": -1.26, "growth_for_these_energies": {"favours_the_defect": "most", "chemical_potentials_from_elements_at_0_K_eV": {"Ti": -3.26, "Ga": -0.18}, "in_equilibrium_with": ["solid Ga₂O₃ from the Materials Project", "solid TiO₂ from the Materials Project", "solid GaO from our own calculations"]}, "opposite_growth": {"chemical_potentials_from_elements_at_0_K_eV": {"Ti": -7.78, "Ga": -3.57}, "in_equilibrium_with": ["O₂ gas at 1000 K and 1 bar", "solid Ga₂O₃ from the Materials Project", "solid TiO₂ from the Materials Project"], "adds_to_formation_energy_eV": 1.13}, "unpaired_electrons": {"+1": 0, "0": 1}, "capture_of_a_carrier": {"charge_before": 0, "captures": "hole", "zero_phonon_line_eV": 3.55, "relaxation_energy_eV": 0.85, "mean_phonon_energy_meV": 77, "huang_rhys_factor": 11.0, "classical_barrier_to_nonradiative_capture_eV": 2.13, "emission_peak_if_radiative_eV": 2.7, "emission_width_at_300_K_eV": 0.64}}, "structure": {"cell": {"a": 12.234, "b": 3.023, "c": 9.495, "beta": 124.29}, "sites": [["Ga", "4i", 0.2402, 0, 0.6362], ["Ga", "4i", 0.4642, 0, 0.2877], ["Ti", "2a", 0, 0, 0], ["O", "4i", 0.1076, 0, 0.6891], ["O", "4i", 0.1657, 0, 0.2202], ["O", "4i", 0.3547, 0, 0.5406], ["O", "4i", 0.4428, 0, 0.0794]], "relaxed_in": "r²SCAN", "starting_structure": "a calculated one from the Materials Project"}, "ground_state": {"method": "r²SCAN", "program": "our DFT code", "energy_above_hull_meV_per_atom": 5, "magnetic_order": "none"}, "notes_on_the_results": {"notes": ["Aligned by the mean electrostatic potential, HSE06's valence-band top lies 0.79 eV below r²SCAN's, and its conduction-band bottom 0.51 eV above r²SCAN's, whose gap is 2.97 eV with the supercell's settings. Unless it is said below, a deep level stays put while those edges move, so its depth changes by that edge's shift.", "The formation energies and levels are from single points in our DFT code with r²SCAN, at the same k-point, on the structures that VASP relaxed: the perfect cell's and the defect's at charges of +1 and −1, and also as the trapped electron distorts it. The elements' energies are our DFT code's too, as the chemical potentials are. The structures, the spins, the orbitals that decide which states count and the relaxation that follows a capture are VASP's. So are r²SCAN's own gap and band edges above, and the energy by which the perfect crystal traps a carrier, which therefore compares only roughly with the energies here.", "At the level (+1/0) the electron is localised on a single Ti (one with 6 O neighbours). Its energy is taken from the orbital that it fills, in the distorted cell with that orbital empty, since r²SCAN would spread it out, and moves with the conduction-band bottom from r²SCAN to HSE06. It isn't known whether the defect can turn negative, since no starting structure put a second electron into the first one's distortion.", "At a charge of +1, it has 6 O at 1.84 to 2.14 Å, where Ga had 6 O at 1.92 to 2.06 Å. At a charge of 0 the defect has the localised electron. 73% of its orbital is on one Ti, with 14% in all on two more Ti nearby. The first Ti's 6 bonds to O, of 1.85 to 2.05 Å, lengthen by between 0.00 and 0.09 Å.", "These energies put the crystal 5 meV per atom above its competing phases of other formulas, which is within the functional's error, so it is taken as level with them, which narrows the chemical potentials' range or fixes them.", "At a charge of 0 the defect can capture a hole from the valence-band top, which frees 3.55 eV. The atoms then move, by 1.1 amu^½ Å in mass-weighted distance, and give 0.85 eV to phonons, so the emission peaks at 2.70 eV. Of that relaxation, 0.37 eV is the correction for the cell's size, mostly for the ions' polarisation beyond it. The motion and its forces are only those within the cell. By the forces that set off that motion, the phonons' mean energy is 77 meV, and so the Huang–Rhys factor is 11. That makes the band 0.61 eV wide at half its height in the cold, and 0.64 eV at 300 K. The two states' parabolas cross 2.1 eV up, which is the classical barrier to capture without light. Any error in HSE06's gap passes into these energies. Stiff modes rule the phonons' mean energy, so the Huang–Rhys factor is a lower bound. This isn't the light of a transition within Ti's own d or f shells, which wasn't calculated. The hole is taken from its band's edge, though by this method it first traps itself in this crystal, by 0.85 eV, which would lower the zero-phonon line by as much. In our tests in GaN, this method's emission peaks were 0.15 to 0.9 eV too low.", "Where Ti has a partly filled d or f shell, its levels are less sure, since r²SCAN misplaces such a shell. At a charge of −1 the extra electrons spread widely from each of the search's usual starting structures that settled in PBEsol, whose conduction band lies too low. So four distorted starting structures were relaxed again at a k-point where that band lies 0.05 eV higher. None gave a settled structure with those electrons localised in the gap. A DX centre isn't ruled out.", "By this method an electron also traps itself in the perfect crystal, by 0.54 eV, so no more than the rest of its depth binds it to the defect.", "O₂ is taken as no richer than at 1000 K and 1 bar, and all else is at 0 K. With the Fermi level less than 3.39 eV above the valence-band top its energy is below zero, so it would form until it had pushed the Fermi level back."]}, "run_times": {"this_property": ["Our DFT code, r²SCAN single point (13 atoms, 81 k-points): 9 s on 4 vCPUs (AMD EPYC).", "Our DFT code, HSE06 single point with band energies (13 atoms, 81 k-points, bands at 1 k-point): 51 s on 16 vCPUs (AMD EPYC).", "Our DFT code, r²SCAN single point with band energies (13 atoms, 135 k-points, bands at 4 k-points): 10 s on 4 vCPUs (AMD EPYC).", "Our DFT code, r²SCAN DFPT Γ-point phonons, permittivity and Born charges with their ground state (13 atoms, 81 k-points, further k-points of its own for the field's response): 31 s on 16 vCPUs (AMD EPYC).", "Our DFT code, r²SCAN DFPT Γ-point phonons with their ground state (13 atoms, 240 k-points): 30 s on 16 vCPUs (AMD EPYC).", "pydefect, finite-size charge corrections, 18 runs: 2 to 4 s each on 4 vCPUs (AMD EPYC), summing to 56 s.", "Our DFT code, r²SCAN single point, 4 runs (65 atoms, 1 k-point): from 16 s (charged cell) to 23 s on 4 vCPUs (Intel Xeon), summing to 75 s.", "Our DFT code, r²SCAN single point with band energies (13 atoms, 135 k-points, bands at 15 k-points): 33 s on 4 vCPUs (Intel Xeon).", "Its runs, timed or not, include those on the perfect crystal, and any on an element, but not those behind its hull of competing phases."]}}